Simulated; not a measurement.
{"material": "amorphous Si₆₈Al₃₂ oxynitride with 49% N", "nominal_atomic_percent": {"Al": 12.91, "N": 29.23, "O": 30.42, "Si": 27.44}, "how_its_cells_were_made": "The learned potential PET-MAD-S 1.6 cooled 6 melts of about 99 atoms (starting temperature 3700 to 4300 K) at 81 to 94 K/ps, with its pressure corrected to DFT's, to 45% of their starting temperature, and then to 300 K in a few ps. VASP, in r²SCAN+rVV10 without spin, then relaxed each glass's atoms and volume at 0 K. Springs kept the hot anions from pairing. So fast a quench leaves more disorder than a real glass has, and the composition may really crystallise or unmix.", "cell": "Number 6 of 6. One cell's values scatter about the glass's.", "atoms_in_the_cell": {"Al": 13, "N": 29, "O": 30, "Si": 27}, "structure": {"method": "A learned potential's quench, last relaxed in r²SCAN+rVV10 by our DFT code.", "cubic_cell_side_angstrom": 10.543, "positions_angstrom": {"Al": [[8.49, 0.09, 3.63], [7.25, 7.79, 2.86], [0.1, 1.07, 5.87], [5.54, 0.27, 5.99], [9.89, 6.81, 1.42], [10.02, 0.94, 9.36], [7.23, 5.27, 9.07], [6.89, 10.36, 8.95], [3.92, 8.07, 6.37], [9.04, 3.0, 5.05], [2.52, 8.06, 1.55], [3.25, 0.34, 1.08], [9.54, 9.36, 7.73]], "N": [[7.35, 0.75, 2.24], [0.3, 2.81, 5.41], [3.79, 9.12, 0.42], [2.03, 7.92, 9.41], [0.56, 5.86, 2.57], [3.01, 6.32, 1.56], [10.03, 8.19, 6.33], [0.46, 5.54, 5.31], [3.85, 2.84, 8.5], [4.86, 3.39, 5.68], [5.98, 4.43, 8.11], [2.58, 4.24, 3.92], [5.58, 8.38, 2.56], [9.62, 0.7, 7.51], [6.94, 0.05, 7.09], [4.2, 9.63, 5.17], [3.37, 5.58, 9.12], [4.88, 2.8, 2.71], [9.79, 7.19, 10.03], [8.92, 1.04, 5.07], [2.48, 3.9, 1.1], [4.83, 4.34, 0.2], [4.67, 0.09, 2.29], [3.9, 1.07, 6.84], [0.64, 6.05, 7.96], [2.34, 7.25, 6.69], [9.03, 4.19, 3.64], [7.73, 2.8, 6.47], [0.71, 8.64, 1.17]], "O": [[10.11, 10.2, 3.13], [2.4, 3.78, 6.57], [6.98, 5.06, 5.76], [6.98, 6.75, 9.87], [6.04, 1.01, 4.48], [8.83, 5.39, 1.25], [1.66, 0.56, 1.63], [4.98, 6.93, 5.67], [7.51, 7.46, 6.04], [8.01, 1.04, 9.81], [7.96, 9.0, 4.12], [9.27, 7.0, 3.95], [1.5, 0.02, 5.76], [6.58, 9.23, 0.07], [8.33, 7.96, 1.4], [0.64, 2.21, 9.8], [3.17, 1.67, 4.46], [2.78, 0.11, 9.13], [8.12, 2.92, 1.09], [2.87, 8.74, 3.1], [8.84, 4.85, 8.78], [9.73, 0.53, 0.77], [3.89, 1.76, 0.35], [6.75, 6.39, 3.69], [0.07, 9.7, 9.2], [5.33, 0.51, 9.24], [10.52, 3.2, 1.64], [4.26, 8.68, 8.04], [0.57, 4.83, 10.22], [8.17, 8.97, 8.92]], "Si": [[3.69, 2.85, 6.81], [9.07, 3.96, 1.95], [8.21, 1.31, 0.89], [4.36, 9.22, 3.45], [10.06, 5.55, 3.9], [5.36, 9.31, 1.17], [3.95, 3.14, 4.16], [7.93, 7.97, 10.27], [1.39, 4.05, 5.31], [0.9, 3.38, 0.34], [5.81, 1.26, 2.91], [10.15, 5.65, 9.2], [0.52, 8.37, 10.03], [8.78, 7.98, 5.19], [3.99, 1.15, 8.67], [2.23, 6.59, 8.28], [3.31, 9.07, 9.28], [0.32, 10.25, 1.76], [3.01, 0.4, 5.49], [6.45, 6.47, 5.25], [0.68, 6.85, 6.42], [3.38, 5.33, 0.28], [2.08, 5.13, 2.49], [6.39, 3.8, 6.52], [4.58, 4.28, 9.02], [4.13, 3.11, 1.17], [8.14, 1.15, 6.62]]}}, "density": {"method": "The volume that VASP's r²SCAN+rVV10 gave after the learned potential's quench.", "known_error": "It was 4% from the measured density (root mean square) in 45 oxide glasses and dense films.", "g_per_cm3": 2.83}, "thermal_conductivity": {"method": "Calculated by the harmonic theory of Allen and Feldman, in r²SCAN+rVV10 without spin, by our plane-wave PAW DFT code. That relaxed the cell's atoms again at its volume, to 0.003 eV/Å, and found its force constants by perturbation theory, at 500 eV and Γ. They were interpolated to 4×4×4 wavevectors, with the long-ranged forces of the Born charges. A mode's diffusivity sums its couplings to the others by the heat flux, and we gave that sum's delta function a Gaussian's standard deviation of 1.7 meV, which is four spacings of the lower half of the modes. The modes have Bose–Einstein statistics, and the structure is frozen at every temperature. Anharmonicity, the long free paths of sound waves, any electrons' heat and a film's interfaces are left out.", "known_error": "It usually reads low, and it failed its check on films. For about 55 bulk oxide glasses at room temperature, it gave a median 0.8 of the measured value, and 0.65 to 1.1 for eight in ten. About a quarter of those were measured as diffusivities, which we multiplied by our own heat capacities. For 19 oxide and nitride films the median was 0.8 too, but that range was 0.5 to 1.6, and it predicted the changes between one laboratory's films no better than assuming none. In–Zn and In–Ga–Zn oxides read 0.45 to 0.75, and no oxide of Hf or Zr could be checked. Other temperatures are nearly unchecked, and the cold values can be much lower still, as Si₃N₄'s was at 100 K.", "at_300_k_w_per_m_k": 1.14, "along_x_y_and_z_at_300_k_w_per_m_k": [1.13, 1.08, 1.21], "by_temperature_w_per_m_k": {"100 K": 0.441, "150 K": 0.691, "200 K": 0.884, "250 K": 1.03, "300 K": 1.14, "400 K": 1.29, "500 K": 1.38, "600 K": 1.44}}, "dielectric_response": {"method": "Perturbation theory in r²SCAN+rVV10 by our DFT code, on a shifted 2×2×2 mesh, with the ions' part from the harmonic modes at Γ. One soft mode can dominate that part in a cell.", "known_error": "These weren't themselves checked against measurements. In 356 oxide cells both constants were a median 2% above those of a method in VASP, whose static constant erred by about 25% against measured oxides. That one was 1.6 to 1.8 times too high for five of nine films with much La or Zr, and only 0.4 to 0.6 of the four highest measured constants, those of Nb₂O₅, SrTa₂O₆, LaLuO₃ and a bismuth borate.", "electronic_dielectric_constant": 3.19, "static_dielectric_constant": 7.14, "mean_born_charges_e": {"Al": 2.78, "N": -2.23, "O": -1.86, "Si": 3.13}}, "run_times": ["r²SCAN+rVV10 relaxation, perturbation theory with a field and Allen–Feldman sums in our DFT code (99 atoms): 378 s on 16 vCPUs (AMD EPYC)."]}